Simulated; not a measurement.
{"formula": "BaGd2ZnO5", "space_group": "Pnma", "property": "the electronic and static permittivities, Born charges and optical vibrations at Γ", "method": {"name": "the dielectric response, starting from the crystal as relaxed in revPBE+D3", "program": "our DFT code", "run_in": "revPBE+D3", "as_run": ["Our DFT code calculated the response to a field and the vibrations at Γ by perturbation theory in revPBE+D3, for the relaxed crystal, in its magnetic order."], "by_quantity": ["birefringence: revPBE+D3, of the electrons alone, at long wavelengths; in size", "refractive index: revPBE+D3, of the electrons alone, at long wavelengths"], "in_general": "Perturbation theory gives the electronic permittivity and, except in most magnets, the Born charges. Where it can't take the ground state's functional, another stands in. Harmonic vibrations give the ions' part. Against measurements, r²SCAN's electronic permittivity was typically 5% off (HSE06's 2%), at worst 31% high or 66% low, and the top frequency 3%. Across 120 crystals, r²SCAN's static permittivity was typically 4% off below 20, and 21% above. Our DFT code gives the electrons' response and force constants. A repeat uses VASP. Our own scripts take slopes where runs give only forces or Berry phases, impose symmetry and sum rules, find the modes, and apply Gonze and Lee's formulas."}, "notes": ["Our DFT code calculated the response to a field and the vibrations at Γ by perturbation theory in revPBE+D3, for the relaxed crystal, in its magnetic order."], "values": {"electronic_permittivity": 4.81, "static_permittivity": 23.6, "refractive_index": 2.192, "birefringence": 0.034, "lowest_optical_vibration_at_Γ_in_cm⁻¹": 48, "highest_vibration_at_Γ_without_the_longitudinal_shift_in_cm⁻¹": 579, "highest_vibration_at_Γ_with_the_longitudinal_shift_in_cm⁻¹": 581}, "structure": {"cell": {"a": 12.462, "b": 5.766, "c": 7.148}, "sites": [["Ba", "4c", 0.0994, 0.25, 0.0775], ["Gd", "4c", 0.2073, 0.25, 0.6193], ["Gd", "4c", 0.4255, 0.25, 0.8988], ["Zn", "4c", 0.3492, 0.25, 0.3079], ["O", "4c", 0.4019, 0.25, 0.5705], ["O", "8d", 0.0647, 0.5039, 0.6682], ["O", "8d", 0.224, 0.0028, 0.3558]], "relaxed_in": "revPBE+D3", "starting_structure": "a measured one from the Crystallography Open Database"}, "notes_on_the_results": {"notes": ["Electronic permittivity ε∞, with the ions held: 4.88 along a, 4.80 along b and 4.73 along c, with a mean of 4.81. Well below the gap and above the vibrations, the mean gives a refractive index of 2.192, and the birefringence is 0.034.", "Born charges in e, as means over directions, with their range over an element's sites: Ba +2.85, Gd +3.87 to +3.96, Zn +2.13, O −2.60 to −2.53.", "Static permittivity, with the ions free and the cell held: 22.0 along a, 27.1 along b and 21.9 along c, with a mean of 23.6. Of the 18.8 that the ions add to the mean, 2.28 comes from the vibration at 277 cm⁻¹ (kinetic energy 79% O and 15% Zn), 2.07 from that at 196 cm⁻¹ (86% O and 12% Zn) and 1.90 from that at 248 cm⁻¹ (71% O, 16% Gd and 13% Zn). The lowest vibration that adds 0.1 or more is at 66 cm⁻¹ (72% Ba and 23% Gd), and adds 0.32. The polar vibrations' mean frequency, weighted by what each adds and taken over inverse squares, is 135 cm⁻¹.", "Optical vibrations at Γ, without the longitudinal shift, run from 48 to 579 cm⁻¹, and number 105. The lowest one's kinetic energy is 50% Gd, 26% O and 16% Ba, and the highest one's 99% O. With the field that a long polar wave brings, the highest frequency in any direction is 581 cm⁻¹."]}, "run_times": {"this_calculation": ["Our DFT code, revPBE+D3 DFPT Γ-point phonons, permittivity and Born charges with their ground state (36 atoms, 36 k-points, 144-point k-mesh for the field's response in a reduced basis, spin-polarised): 1.8 h on 16 vCPUs (Intel Xeon)."]}}